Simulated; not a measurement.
{"formula": "Ca2Mg3In2", "space_group": "C2/m", "property": "Bader charges", "method": {"name": "r²SCAN, with Bader's analysis of the density", "program": "our DFT code", "known_error": "In our tests on over 100 crystals, our DFT code's and VASP's mean charges of an element differed by 0.01 e in the median, and by about 0.3 e at most, in perchlorates, where our DFT code's match a calculation with all the electrons."}, "notes": ["A Bader charge is not an oxidation state: in a salt it's usually smaller, and in an alloy it also counts how the atoms share the space.", "Our own script averages the atoms' charges, and gives any maximum of the density on a bond between two like atoms of a non-metal or metalloid to those atoms.", "Electrons between the atoms, as in an electride, count as an atom's unless the density has a maximum there."], "structure": {"cell": {"a": 11.221, "b": 4.825, "c": 7.358, "beta": 103.65}, "sites": [["Ca", "4i", 0.3821, 0, 0.6426], ["Mg", "2a", 0, 0, 0], ["Mg", "4i", 0.3101, 0, 0.1134], ["In", "4i", 0.1015, 0, 0.6768]], "relaxed_in": "r²SCAN", "starting_structure": "a calculated one from the Alexandria database"}, "values": {"mean_charges_e": {"Ca": 1.33, "Mg": 0.85, "In": -2.61}, "mean_basin_volumes_Å3": {"Ca": 16.9, "Mg": 16.6, "In": 54.9}}, "ground_state": {"method": "r²SCAN", "program": "our DFT code", "energy_above_hull_meV_per_atom": 62, "magnetic_order": "none"}, "run_times": {"this_property": ["Our DFT code, r²SCAN single point with Bader charges (7 atoms, 480 k-points): 11 s on 16 vCPUs (AMD EPYC)."]}}